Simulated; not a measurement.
{"formula": "AlNb(PO4)2(SO4)", "space_group": "Cc", "property": "band gap", "method": {"name": "HSE06, without phonons or spin–orbit coupling, but for the values that name the coupling", "program": "dft"}, "notes": ["Coordinates of k are in the reciprocal axes of the conventional cell."], "values": {"band_gap_eV": 4.36, "gap_type": "direct", "valence_top_at": "zone-boundary point k = (1, 0, 0)", "conduction_bottom_at": "zone-boundary point k = (1, 0, 0)", "least_direct_gap_eV": 4.36, "band_gap_with_spin_orbit_eV": 4.35}, "structure": {"cell": {"a": 14.722, "b": 8.479, "c": 8.765, "beta": 124.47}, "sites": [["Al", "4a", -0.0026, 0.2478, -0.002], ["Nb", "4a", 0.2176, 0.2592, 0.6487], ["P", "4a", 0.0933, 0.4697, 0.8117], ["P", "4a", 0.4683, 0.4089, 0.8061], ["S", "4a", 0.2544, 0.1172, 0.3186], ["O", "4a", 0.03, 0.3687, 0.8588], ["O", "4a", 0.0249, 0.424, 0.1487], ["O", "4a", 0.0722, 0.1715, 0.4751], ["O", "4a", 0.1521, 0.1809, 0.1623], ["O", "4a", 0.1691, 0.3624, 0.7813], ["O", "4a", 0.1816, 0.4327, 0.4846], ["O", "4a", 0.2637, 0.1347, 0.4945], ["O", "4a", 0.2588, 0.0573, 0.7973], ["O", "4a", 0.3463, 0.1906, 0.3277], ["O", "4a", 0.3689, 0.3286, 0.7967], ["O", "4a", 0.4701, 0.4187, 0.3423], ["O", "4a", 0.4607, 0.3735, 0.6314]], "relaxed_in": "r²SCAN", "starting_structure": "a calculated one from the Materials Project"}, "ground_state": {"method": "r²SCAN", "program": "dft", "energy_above_hull_meV_per_atom": 20, "band_gap_eV": 3.26, "magnetic_order": "none"}, "notes_on_the_results": {"notes": ["The valence bands are as high at Γ, to within 0.01 eV.", "The gap with spin–orbit coupling is HSE06's, less the 0.01 eV that the coupling takes from the gap in r²SCAN on this structure."], "on_the_method": {"known_error": "In our tests on 35 oxides of early transition metals to which it gave over 4 eV, HSE06's gap was always wider than the measured one, mostly an edge of absorption, by 1.0 eV on average."}}, "run_times": {"this_property": ["HSE06 single point with band energies (34 atoms, 16 k-points, bands at 3 k-points): 37 s on 16 vCPUs (AMD EPYC).", "r²SCAN+SOC single point with band energies (34 atoms, 3×3×3 k-mesh, with a search for the band edges over many further k-points): 1.8 min on 16 vCPUs (AMD EPYC).", "Together these used 39 vCPU-minutes.", "Of these, the runs added for a study of the band edges with spin–orbit coupling (methods run: r²SCAN+SOC) used 29 vCPU-minutes.", "A calculation may also rest on runs that weren't added for it."]}}